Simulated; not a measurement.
{"formula": "Nb3Fe5Co3Al", "space_group": "P3m1", "property": "magnetic ground state among collinear orders", "method": {"name": "r²SCAN", "program": "dft", "known_error": "On metals of V to Ni other than oxides and halides in our tests, it told rightly whether a magnet has a net moment or is an antiferromagnet in 82 of 96, made strong magnets' net moments 14% too large on average, and gave moments to 13 of 22 that have no magnetic order. Its competing phases and elements may have used any of our builds. Put on one zero, their energies agreed within 0.13 meV per atom in nine of ten, but about one magnetic run in fifty ended in another state."}, "notes": ["The moments are spins alone, and a site's is that within a sphere whose radius is about 0.4 of its atom's shortest bond.", "A label such as Nb1 counts that element's sites, in the structure's order.", "The polarisation is averaged over about 0.1 eV.", "Moments that are too large can reverse the polarisation's sign, as they do in iron.", "r²SCAN puts the magnetic metals Cr, Fe and Co too low in energy beside many of their compounds, so one that has been made can seem unstable, most of all where that element is among its competing phases.", "In our tests r²SCAN made most magnetic metals' net moments too large, a few by over half. A weak moment can be several times too large, and even a large one may not be real."], "caution": "Some of these results are doubtful; see the notes after them.", "values": {"magnetic_order": "ferrimagnetic", "kind_of_order_is_decided_in_this_method": true, "net_moment_μB_per_formula_unit": 13.87, "magnetisation_T": 1.03, "site_moments_μB": {"Nb1": -0.62, "Nb2": -0.28, "Nb3": -0.47, "Fe1": 2.58, "Fe2": 2.59, "Fe3": 2.42, "Co": 1.45, "Al": -0.08}, "spin_polarisation_at_fermi_level_percent": 9, "list_of_orders": [{"order": "parallel spins on Fe1, Fe2, Fe3 and Co with Nb1 opposed", "energy_meV_per_magnetic_atom": 0}, {"order": "spins opposed in none of the Co–Co pairs at 2.33 Å, all of the Co–Fe1 pairs at 2.35 Å, none of the Fe2–Fe3 pairs at 2.44 Å and none of the Fe1–Fe3 pairs at 2.49 Å", "energy_meV_per_magnetic_atom": 18.5}, {"order": "spins opposed in 2/3 of the Co–Co pairs at 2.33 Å, none of the Co–Fe1 pairs at 2.35 Å, none of the Fe2–Fe3 pairs at 2.44 Å and none of the Fe1–Fe3 pairs at 2.49 Å", "energy_meV_per_magnetic_atom": 29}, {"order": "Co opposed to Fe (spins opposed in none of the Co–Co pairs at 2.33 Å, all of the Co–Fe1 pairs at 2.35 Å, none of the Fe2–Fe3 pairs at 2.44 Å and none of the Fe1–Fe3 pairs at 2.49 Å)", "energy_meV_per_magnetic_atom": 51}]}, "structure": {"cell": {"a": 4.838, "c": 7.752}, "sites": [["Nb", "1a", 0, 0, 0], ["Nb", "1a", 0, 0, 0.3809], ["Nb", "1b", "1/3", "2/3", 0.506], ["Fe", "1c", "2/3", "1/3", 0.426], ["Fe", "1c", "2/3", "1/3", 0.9483], ["Fe", "3d", 0.8344, 0.1656, 0.6913], ["Co", "3d", 0.4939, 0.5061, 0.188], ["Al", "1b", "1/3", "2/3", 0.8822]], "relaxed_in": "r²SCAN", "starting_structure": "a calculated one, made by putting other elements into a structure from the Materials Project or the Crystallography Open Database and relaxing it with the learned potential PET-OMat"}, "ground_state": {"method": "r²SCAN", "program": "dft", "energy_above_hull_meV_per_atom": 118}, "notes_on_the_results": {"notes": ["By their coarse meshes of k-points, the list's energies can be several meV off.", "This is the lowest state found from 20 collinear starts. The list's distances and energies, per Fe or Co atom, are from rougher runs with fewer k-points, on the structure relaxed from parallel spins. With the two compared states relaxed and with the full k-points, the best other state whose large spins aren't parallel lies 11.9 meV per Fe or Co atom higher. The list leaves out further states, from +29 up."]}}